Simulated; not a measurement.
{"subject": "A step of wet etching: the Si–O bond of Si(OH)₃–OSi(OH)₃, attacked in water by H₃O⁺ (hydrolysis), with 6 further water molecules", "context": "The cluster is a free molecule that stands for one site of SiO₂, with no lattice to hold it. The etchant is met in acid baths. Clusters and etchants are crossed systematically, so this needn't be a workable etch, and one step's rate isn't a film's etch rate.", "cluster_smiles": "O[Si](O)(O)[O:2][Si:1](O)(O)O", "etchant_smiles": "[OH3+:3]", "numbered_atoms": "1 is the centre, 2 leaves it, and 3 or an atom like it attacks. Protons on N, O, S and halogens are free to move, so the names are of the starting forms.", "total_charge": 1, "method": {"search": "A learned potential (OrbMol-v2), with a correction for the solvent that we fitted to DFT, searched at random for the complexes, intermediates and saddles, with protons passing directly or by way of the other molecules. It kept only paths on which the named etchant breaks the named bond, though a water may bind the centre too, and which leave the cluster's other bonds whole. So an attack by another of the molecules, on another bond or on a capping group may be faster. Most of that search ran on a quicker network that we taught to copy the potential, which then refined the lowest. All structures are closed shells, so no path by way of radicals, or of the solid's own electrons and holes, was searched.", "structures_and_vibrations": "B3LYP-D4 in PySCF, in a C-PCM continuum of water with SMD's radii (but at least 2 Å for metals), then converged the lowest candidates, followed each saddle downhill to both its ends by relaxations in short steps, and gave the vibrations, by differences of its forces. Its basis is def2-SVP on H to F, and def2-TZVP on heavier atoms without the main groups' f functions, with diffuse functions on N, chalcogens and halogens. Every structure, vibration and energy here is from DFT or beyond. ", "energies": "Final energies are single points by PySCF, in the def2-TZVPD basis with density fitting, in SMD's continuum of water at 25 °C, with SMD18's radii for Br and I and at least 2 Å for each metal. Elements past Kr have def2's scalar-relativistic core potentials, and there is no other relativity, no spin–orbit coupling and no counterpoise correction. The second continuum is C-PCM, with 1.2 times the van der Waals radii (1.32 Å for H, and at least 2.4 Å for metals) and no surface tensions. The values in a vacuum are on the same structures. There most ions with two or more negative charges don't bind their last electrons, which only the basis holds in. CCSD(T) is a composite estimate of its basis limit in a vacuum, with ωB97M-V's solvation energy added: Hartree–Fock in quadruple zeta, MP2's correlation extrapolated from triple and quadruple zeta (both by PySCF), and Psi4's DLPNO-CCSD(T) less its local MP2 in triple zeta, with its normal cut-offs, but for a tight one on pairs and looser ones on triples. The bases are jun-cc-pV(n+d)Z for H, B to F and Al to Cl, cc-pwCVnZ for the d block, and aug-cc-pwCVnZ less its highest diffuse shell for the heavier p block, with core potentials from Cu on. The d block's outer cores and the heavier p block's d shells are correlated, and other cores are frozen. On 14 small reactions of ours, the local approximation was 0.014 eV (0.6% of their mean size) from canonical CCSD(T) on average, and at most 0.04 eV (3%), and bound every complex a little too weakly.", "charges_and_bond_orders": "Charges, Wiberg's bond orders (both in intrinsic atomic orbitals) and frontier levels are ωB97M-V's in SMD. Atoms are numbered by their lines in that point's own structure, and angles are in degrees.", "free_energies": "A free energy adds to each method's energy the zero-point and thermal terms of a rigid rotor and harmonic oscillator, with Grimme's free-rotor entropy for soft modes, at 1 mol/L. Each state is the lowest arrangement that was found for it, with no symmetry number or entropy of conformers, so values are for one bond. Changes of conformer and of hydrogen bonds, the moves of protons away from an intermediate's centre or within the reactants' and products' complexes, and a metal's uptake of water are all taken to be fast.", "barriers_and_rates": "The barrier is the largest rise in free energy along the path, from the separate reactants, their complex, or any intermediate that is reached before that rise's top. B3LYP-D4, with estimated thermal terms, judges which minima off the path are so reached. But where such a minimum seemed deep enough to raise the barrier, and its way in lay within about 30 kJ/mol of that top, ωB97M-V at 25 °C settles it for all methods. Every method's barrier is along the path that is lowest by ωB97M-V, which needn't be its own lowest. Rates are Eyring's, with no tunnelling or recrossing. The continuum is that of pure water at 25 °C at every temperature, which is a rough stand-in for a hot or concentrated bath, and its own entropy is counted in the energy. Bringing molecules together costs a gas's entropy here, so a barrier from the separate reactants probably grows too fast with temperature, by roughly 15 kJ/mol in 100 K, and these rates give no reliable activation energy."}, "known_errors": "These calculations missed their check against measurements, in every method. On 31 measured rates of molecules in water, ωB97M-V's barriers are 13 kJ/mol (17%) off on average, which is over a hundredfold in rate. It orders 49 of 53 clearly different pairs of molecules' rates rightly, but its differences are about as far off as the measured ones are large. Against 19 etch rates of Si, Ge and their compounds, each taken as one site's barrier, it's 27 kJ/mol (30%) off, and orders only 16 of 21 clear pairs rightly, so it doesn't predict selectivities. Its 22 activation energies are 30 kJ/mol (51%) too low on average. No molecule tested an oxidation, fluoride's attack on Si, or any bond of Si or Ge but Si–O, and nothing tested HfO₂, ZrO₂, a low-k film or any III–V compound but AlN. For Si–O bonds, ωB97M-V's barriers are 13 kJ/mol (19%) too high on average for four methylsiloxanes with H₃O⁺ and OH⁻, but 30 (30%) too low against six etch rates of silica. H₃O⁺ has to stay beside the bond, and one of its own few waters attacks, so its barrier is probably higher than in a bath. Water's own path also runs in such a bath, so a barrier above water's doesn't mean that this etchant slows the step. In our own tests, three new searches in place of the one, with an earlier and less thorough way of following them up, moved 102 barriers by 4 kJ/mol (6%) on average, 13 of them by over 10, and by at most 26. Converging and vibrating the structures again in a triple-zeta basis on every atom moved 21 smaller cases' barriers by 1.2 kJ/mol (1.4%) on average, and by at most 4. The forces leave out the grid's response. Adding it, on a finer grid, moved 34 structures' free energies by 0.3 kJ/mol on average (0.4% of a typical barrier), and by at most 3.", "separate_reactants": {"about": "The zero of every level is the cluster alone at 1 mol/L, and the etchant together with its waters at 1 mol/L, each in the continuum. The etchant's waters are arranged as in a further search, for forms with fewer hydrogen bonds, whose softer vibrations lower the free energy. ", "cluster": {"centre": "Si6", "centre's_charge": 1.98, "centre's_neighbours": [{"atoms": "Si6–O5", "group": "O(Si), which leaves", "length_ang": 1.624, "bond_order": 0.7, "charge": -1.03, "hydrogen_bonds_accepted": 0}, {"atoms": "Si6–O7", "group": "OH", "length_ang": 1.631, "bond_order": 0.75, "charge": -0.92, "hydrogen_bonds_accepted": 0, "angle_from_the_leaving_atom": 113}, {"atoms": "Si6–O8", "group": "OH", "length_ang": 1.633, "bond_order": 0.75, "charge": -0.92, "hydrogen_bonds_accepted": 0, "angle_from_the_leaving_atom": 106}, {"atoms": "Si6–O9", "group": "OH", "length_ang": 1.634, "bond_order": 0.76, "charge": -0.92, "hydrogen_bonds_accepted": 0, "angle_from_the_leaving_atom": 110}], "highest_filled_eV": -11.518, "lowest_empty_eV": 0.468}, "etchant_with_its_waters": {"molecules": "H₃O⁺ + 6 H₂O", "highest_filled_eV": -11.662, "imaginary_modes_counted_as_real_per_cm": ["61i", "9i"]}}, "mechanism": "associative: the centre takes a new group, and the bond breaks afterwards", "lowest_path_found": [{"point": "the reactants' complex", "molecules": "Si₂H₆O₇ + H₃O⁺ + 6 H₂O", "energy_without_thermal_terms_by_ωB97M-V_kJ_per_mol": -83.5, "centre": "Si6", "centre's_charge": 1.95, "centre's_neighbours": [{"atoms": "Si6–O5", "group": "O(Si), which leaves", "length_ang": 1.617, "bond_order": 0.71, "charge": -1.02, "hydrogen_bonds_accepted": 0}, {"atoms": "Si6–O7", "group": "OH", "length_ang": 1.641, "bond_order": 0.73, "charge": -0.9, "hydrogen_bonds_accepted": 1, "angle_from_the_leaving_atom": 110}, {"atoms": "Si6–O8", "group": "OH", "length_ang": 1.645, "bond_order": 0.73, "charge": -0.89, "hydrogen_bonds_accepted": 1, "angle_from_the_leaving_atom": 105}, {"atoms": "Si6–O9", "group": "OH", "length_ang": 1.617, "bond_order": 0.8, "charge": -0.94, "hydrogen_bonds_accepted": 0, "angle_from_the_leaving_atom": 112}]}, {"point": "saddle 1", "what": "Between the two ends of its descents, Si6–O13 forms.", "unstable_mode_per_cm": "96i", "that_mode_mostly_changes": ["Si6–O13"], "free_energy_at_25_C_kJ_per_mol": {"ωB97M-V": 59.7, "PBE0-D3(BJ)": 60.3, "r²SCAN-D4": 53.9, "LC-ωPBE-D3(BJ)": 65.5, "ωB97M-V in C-PCM": 64.3}, "energy_without_thermal_terms_by_ωB97M-V_kJ_per_mol": -37.9, "note": "By ωB97M-V, with the thermal terms, it lies under a neighbouring minimum, and so is no barrier from that side.", "centre": "Si6", "centre's_charge": 1.9, "centre's_neighbours": [{"atoms": "Si6–O5", "group": "O(Si), which leaves", "length_ang": 1.634, "bond_order": 0.68, "charge": -1.02, "hydrogen_bonds_accepted": 0}, {"atoms": "Si6–O7", "group": "OH", "length_ang": 1.647, "bond_order": 0.75, "charge": -0.91, "hydrogen_bonds_accepted": 0, "angle_from_the_leaving_atom": 118}, {"atoms": "Si6–O8", "group": "OH", "length_ang": 1.642, "bond_order": 0.76, "charge": -0.92, "hydrogen_bonds_accepted": 0, "angle_from_the_leaving_atom": 117}, {"atoms": "Si6–O9", "group": "OH", "length_ang": 1.732, "bond_order": 0.58, "charge": -0.84, "hydrogen_bonds_accepted": 2, "angle_from_the_leaving_atom": 95}, {"atoms": "Si6–O13", "group": "OH₂", "length_ang": 2.168, "bond_order": 0.27, "charge": -0.73, "hydrogen_bonds_accepted": 0, "angle_from_the_leaving_atom": 84}]}, {"point": "intermediate 1", "what": "an adduct", "molecules": "Si₂H₈O₈ + H₃O⁺ + 5 H₂O", "free_energy_at_25_C_kJ_per_mol": {"ωB97M-V": 60.0, "PBE0-D3(BJ)": 56.1, "r²SCAN-D4": 48.9, "LC-ωPBE-D3(BJ)": 64.5, "ωB97M-V in C-PCM": 63.3}, "energy_without_thermal_terms_by_ωB97M-V_kJ_per_mol": -48.2, "centre": "Si6", "centre's_charge": 1.89, "centre's_neighbours": [{"atoms": "Si6–O5", "group": "O(Si), which leaves", "length_ang": 1.65, "bond_order": 0.67, "charge": -1.02, "hydrogen_bonds_accepted": 0}, {"atoms": "Si6–O7", "group": "OH₂", "length_ang": 1.937, "bond_order": 0.38, "charge": -0.71, "hydrogen_bonds_accepted": 0, "angle_from_the_leaving_atom": 91}, {"atoms": "Si6–O8", "group": "OH", "length_ang": 1.678, "bond_order": 0.69, "charge": -0.89, "hydrogen_bonds_accepted": 1, "angle_from_the_leaving_atom": 117}, {"atoms": "Si6–O9", "group": "OH", "length_ang": 1.66, "bond_order": 0.74, "charge": -0.91, "hydrogen_bonds_accepted": 0, "angle_from_the_leaving_atom": 119}, {"atoms": "Si6–O11", "group": "OH", "length_ang": 1.754, "bond_order": 0.56, "charge": -0.85, "hydrogen_bonds_accepted": 1, "angle_from_the_leaving_atom": 92}]}, {"point": "saddle 2", "what": "Between the two ends of its descents, Si6–O5 breaks, H30 moves from O13 to O14 and H35 moves from O12 to O5.", "unstable_mode_per_cm": "132i", "that_mode_mostly_changes": ["O13–H30", "O14–H30"], "free_energy_at_25_C_kJ_per_mol": {"ωB97M-V": 80.5, "PBE0-D3(BJ)": 79.1, "r²SCAN-D4": 70.9, "LC-ωPBE-D3(BJ)": 83.6, "ωB97M-V in C-PCM": 83.6}, "energy_without_thermal_terms_by_ωB97M-V_kJ_per_mol": -4.8, "centre": "Si6", "centre's_charge": 1.89, "centre's_neighbours": [{"atoms": "Si6–O5", "group": "OH(Si), which leaves", "length_ang": 1.993, "bond_order": 0.34, "charge": -0.87, "hydrogen_bonds_accepted": 0}, {"atoms": "Si6–O7", "group": "OH", "length_ang": 1.668, "bond_order": 0.7, "charge": -0.88, "hydrogen_bonds_accepted": 1, "angle_from_the_leaving_atom": 86}, {"atoms": "Si6–O8", "group": "OH", "length_ang": 1.664, "bond_order": 0.7, "charge": -0.9, "hydrogen_bonds_accepted": 1, "angle_from_the_leaving_atom": 84}, {"atoms": "Si6–O9", "group": "OH", "length_ang": 1.643, "bond_order": 0.77, "charge": -0.93, "hydrogen_bonds_accepted": 0, "angle_from_the_leaving_atom": 89}, {"atoms": "Si6–O13", "group": "OH", "length_ang": 1.755, "bond_order": 0.55, "charge": -0.81, "hydrogen_bonds_accepted": 1, "angle_from_the_leaving_atom": 177}], "other_changing_bonds": [{"atoms": "O5–H35", "length_ang": 1.048, "bond_order": 0.61}, {"atoms": "O12–H35", "length_ang": 1.47, "bond_order": 0.22}, {"atoms": "O13–H30", "length_ang": 1.304, "bond_order": 0.33}, {"atoms": "O14–H30", "length_ang": 1.124, "bond_order": 0.5}]}, {"point": "the products' complex", "molecules": "2 SiH₄O₄ + H₃O⁺ + 5 H₂O", "energy_without_thermal_terms_by_ωB97M-V_kJ_per_mol": -64.0, "centre": "Si6", "centre's_charge": 1.96, "centre's_neighbours": [{"atoms": "Si6–O5", "group": "OH(Si), which leaves", "length_ang": 3.646, "bond_order": 0, "charge": -0.89, "hydrogen_bonds_accepted": 1}, {"atoms": "Si6–O7", "group": "OH", "length_ang": 1.633, "bond_order": 0.74, "charge": -0.91, "hydrogen_bonds_accepted": 1}, {"atoms": "Si6–O8", "group": "OH", "length_ang": 1.634, "bond_order": 0.76, "charge": -0.91, "hydrogen_bonds_accepted": 0}, {"atoms": "Si6–O9", "group": "OH", "length_ang": 1.622, "bond_order": 0.78, "charge": -0.94, "hydrogen_bonds_accepted": 0}, {"atoms": "Si6–O14", "group": "OH", "length_ang": 1.651, "bond_order": 0.71, "charge": -0.89, "hydrogen_bonds_accepted": 1}]}], "barrier": {"range_over_the_methods_kJ_per_mol": 12.7, "that_range_as_percent_of_ωB97M-V's_barrier": 16, "by_ωB97M-V_it_runs": "from the separate reactants to saddle 2", "its_parts_by_ωB97M-V_kJ_per_mol": {"energy_in_a_vacuum": -18.6, "the_continuum": 13.8, "zero_point_energy": 14.9, "thermal_enthalpy": -9.4, "minus_T_times_entropy": 79.8}, "the_same_rise_by_the_structures'_B3LYP-D4_kJ_per_mol": 80.7}, "rates": [{"celsius": 25, "barrier_by_ωB97M-V_kJ_per_mol": 80.5, "log10_of_the_rate_per_second_with_1_mol_per_L_of_etchant": {"ωB97M-V": -1.3, "PBE0-D3(BJ)": -1.1, "r²SCAN-D4": 0.4, "LC-ωPBE-D3(BJ)": -1.8, "ωB97M-V in C-PCM": -1.8}, "log10_of_the_dilute_rate_constant_from_the_separate_reactants_by_ωB97M-V_L_per_mol_s": -1.3}, {"celsius": 80, "barrier_by_ωB97M-V_kJ_per_mol": 94.7, "log10_of_the_rate_per_second_with_1_mol_per_L_of_etchant": {"ωB97M-V": -1.1, "PBE0-D3(BJ)": -0.9, "r²SCAN-D4": 0.3, "LC-ωPBE-D3(BJ)": -1.6, "ωB97M-V in C-PCM": -1.6}}, {"celsius": 160, "barrier_by_ωB97M-V_kJ_per_mol": 115.2, "log10_of_the_rate_per_second_with_1_mol_per_L_of_etchant": {"ωB97M-V": -0.9, "PBE0-D3(BJ)": -0.8, "r²SCAN-D4": 0.2, "LC-ωPBE-D3(BJ)": -1.3, "ωB97M-V in C-PCM": -1.3}}], "another_path": {"mechanism": "associative: the centre takes a new group, and the bond breaks afterwards", "points": ["the reactants' complex", "saddle 1", "intermediate 1", {"point": "saddle 3", "what": "Between the two ends of its descents, H28 moves from O9 to O12.", "unstable_mode_per_cm": "470i", "that_mode_mostly_changes": ["O12–H28", "O9–H28"], "free_energy_at_25_C_kJ_per_mol": {"ωB97M-V": 89.3, "PBE0-D3(BJ)": 83.0, "r²SCAN-D4": 73.6, "LC-ωPBE-D3(BJ)": 89.3, "ωB97M-V in C-PCM": 98.3}, "energy_without_thermal_terms_by_ωB97M-V_kJ_per_mol": -7.3, "centre": "Si6", "centre's_charge": 1.89, "centre's_neighbours": [{"atoms": "Si6–O5", "group": "O(Si), which leaves", "length_ang": 1.702, "bond_order": 0.58, "charge": -1.04, "hydrogen_bonds_accepted": 0}, {"atoms": "Si6–O7", "group": "OH", "length_ang": 1.679, "bond_order": 0.7, "charge": -0.87, "hydrogen_bonds_accepted": 1, "angle_from_the_leaving_atom": 92}, {"atoms": "Si6–O8", "group": "OH", "length_ang": 1.754, "bond_order": 0.59, "charge": -0.91, "hydrogen_bonds_accepted": 1, "angle_from_the_leaving_atom": 172}, {"atoms": "Si6–O9", "group": "OH₂", "length_ang": 1.772, "bond_order": 0.53, "charge": -0.75, "hydrogen_bonds_accepted": 0, "angle_from_the_leaving_atom": 87}, {"atoms": "Si6–O14", "group": "OH", "length_ang": 1.701, "bond_order": 0.64, "charge": -0.84, "hydrogen_bonds_accepted": 1, "angle_from_the_leaving_atom": 89}], "other_changing_bonds": [{"atoms": "O9–H28", "length_ang": 1.177, "bond_order": 0.44}, {"atoms": "O12–H28", "length_ang": 1.241, "bond_order": 0.39}]}, {"point": "intermediate 2", "what": "an adduct", "molecules": "Si₂H₇O₈⁻ + 2 H₃O⁺ + 4 H₂O", "free_energy_at_25_C_kJ_per_mol": {"ωB97M-V": 82.7, "PBE0-D3(BJ)": 75.3, "r²SCAN-D4": 68.2, "LC-ωPBE-D3(BJ)": 85.2, "ωB97M-V in C-PCM": 91.5}, "energy_without_thermal_terms_by_ωB97M-V_kJ_per_mol": -28.6, "centre": "Si6", "centre's_charge": 1.88, "centre's_neighbours": [{"atoms": "Si6–O5", "group": "O(Si), which leaves", "length_ang": 1.733, "bond_order": 0.55, "charge": -1.05, "hydrogen_bonds_accepted": 0}, {"atoms": "Si6–O7", "group": "OH", "length_ang": 1.691, "bond_order": 0.68, "charge": -0.9, "hydrogen_bonds_accepted": 1, "angle_from_the_leaving_atom": 91}, {"atoms": "Si6–O8", "group": "OH", "length_ang": 1.718, "bond_order": 0.61, "charge": -0.84, "hydrogen_bonds_accepted": 1, "angle_from_the_leaving_atom": 88}, {"atoms": "Si6–O9", "group": "OH", "length_ang": 1.716, "bond_order": 0.61, "charge": -0.83, "hydrogen_bonds_accepted": 1, "angle_from_the_leaving_atom": 88}, {"atoms": "Si6–O13", "group": "OH", "length_ang": 1.754, "bond_order": 0.6, "charge": -0.96, "hydrogen_bonds_accepted": 0, "angle_from_the_leaving_atom": 180}]}, {"point": "saddle 4", "what": "Between the two ends of its descents, H35 moves from O12 to O5.", "unstable_mode_per_cm": "597i", "that_mode_mostly_changes": ["O5–H35", "O12–H35"], "free_energy_at_25_C_kJ_per_mol": {"ωB97M-V": 82.4, "PBE0-D3(BJ)": 76.8, "r²SCAN-D4": 68.7, "LC-ωPBE-D3(BJ)": 84.8, "ωB97M-V in C-PCM": 92.8}, "energy_without_thermal_terms_by_ωB97M-V_kJ_per_mol": -16.0, "note": "By ωB97M-V, with the thermal terms, it lies under a neighbouring minimum, and so is no barrier from that side.", "centre": "Si6", "centre's_charge": 1.88, "centre's_neighbours": [{"atoms": "Si6–O5", "group": "O(Si), which leaves", "length_ang": 1.896, "bond_order": 0.4, "charge": -0.93, "hydrogen_bonds_accepted": 1}, {"atoms": "Si6–O7", "group": "OH", "length_ang": 1.673, "bond_order": 0.68, "charge": -0.9, "hydrogen_bonds_accepted": 0, "angle_from_the_leaving_atom": 85}, {"atoms": "Si6–O8", "group": "OH", "length_ang": 1.703, "bond_order": 0.63, "charge": -0.84, "hydrogen_bonds_accepted": 1, "angle_from_the_leaving_atom": 85}, {"atoms": "Si6–O9", "group": "OH", "length_ang": 1.671, "bond_order": 0.71, "charge": -0.92, "hydrogen_bonds_accepted": 0, "angle_from_the_leaving_atom": 89}, {"atoms": "Si6–O13", "group": "OH", "length_ang": 1.724, "bond_order": 0.62, "charge": -0.96, "hydrogen_bonds_accepted": 0, "angle_from_the_leaving_atom": 177}], "other_changing_bonds": [{"atoms": "O5–H35", "length_ang": 1.215, "bond_order": 0.41}, {"atoms": "O12–H35", "length_ang": 1.203, "bond_order": 0.42}]}, {"point": "intermediate 3", "what": "an adduct", "molecules": "Si₂H₈O₈ + H₃O⁺ + 5 H₂O", "free_energy_at_25_C_kJ_per_mol": {"ωB97M-V": 76.0, "PBE0-D3(BJ)": 74.5, "r²SCAN-D4": 68.4, "LC-ωPBE-D3(BJ)": 81.8, "ωB97M-V in C-PCM": 81.3}, "energy_without_thermal_terms_by_ωB97M-V_kJ_per_mol": -24.4, "centre": "Si6", "centre's_charge": 1.9, "centre's_neighbours": [{"atoms": "Si6–O5", "group": "OH(Si), which leaves", "length_ang": 2.035, "bond_order": 0.3, "charge": -0.86, "hydrogen_bonds_accepted": 0}, {"atoms": "Si6–O7", "group": "OH", "length_ang": 1.699, "bond_order": 0.66, "charge": -0.95, "hydrogen_bonds_accepted": 0, "angle_from_the_leaving_atom": 175}, {"atoms": "Si6–O8", "group": "OH", "length_ang": 1.683, "bond_order": 0.65, "charge": -0.85, "hydrogen_bonds_accepted": 1, "angle_from_the_leaving_atom": 82}, {"atoms": "Si6–O9", "group": "OH", "length_ang": 1.658, "bond_order": 0.73, "charge": -0.91, "hydrogen_bonds_accepted": 0, "angle_from_the_leaving_atom": 87}, {"atoms": "Si6–O13", "group": "OH", "length_ang": 1.666, "bond_order": 0.7, "charge": -0.9, "hydrogen_bonds_accepted": 0, "angle_from_the_leaving_atom": 82}]}, {"point": "saddle 5", "what": "Between the two ends of its descents, Si6–O5 breaks.", "unstable_mode_per_cm": "132i", "that_mode_mostly_changes": ["O5–Si6"], "free_energy_at_25_C_kJ_per_mol": {"ωB97M-V": 77.5, "PBE0-D3(BJ)": 79.0, "r²SCAN-D4": 72.5, "LC-ωPBE-D3(BJ)": 87.0, "ωB97M-V in C-PCM": 80.9}, "energy_without_thermal_terms_by_ωB97M-V_kJ_per_mol": -19.7, "centre": "Si6", "centre's_charge": 1.92, "centre's_neighbours": [{"atoms": "Si6–O5", "group": "OH(Si), which leaves", "length_ang": 2.273, "bond_order": 0.2, "charge": -0.88, "hydrogen_bonds_accepted": 0}, {"atoms": "Si6–O7", "group": "OH", "length_ang": 1.65, "bond_order": 0.72, "charge": -0.89, "hydrogen_bonds_accepted": 0, "angle_from_the_leaving_atom": 79}, {"atoms": "Si6–O8", "group": "OH", "length_ang": 1.672, "bond_order": 0.67, "charge": -0.85, "hydrogen_bonds_accepted": 1, "angle_from_the_leaving_atom": 79}, {"atoms": "Si6–O9", "group": "OH", "length_ang": 1.649, "bond_order": 0.74, "charge": -0.91, "hydrogen_bonds_accepted": 0, "angle_from_the_leaving_atom": 79}, {"atoms": "Si6–O13", "group": "OH", "length_ang": 1.678, "bond_order": 0.7, "charge": -0.93, "hydrogen_bonds_accepted": 0, "angle_from_the_leaving_atom": 177}]}, "the products' complex"], "barrier_at_25_C_kJ_per_mol": {"ωB97M-V": 89.3, "PBE0-D3(BJ)": 83.0, "r²SCAN-D4": 73.6, "LC-ωPBE-D3(BJ)": 89.3, "ωB97M-V in C-PCM": 98.3}}, "net_reaction": {"about": "That bond's reaction with the neutral reagent, between separate molecules in the continuum with no explicit water, each at 1 mol/L but for water, which is pure. Against eight measured equilibria, ωB97M-V's net reactions are 28 kJ/mol (109%) too favourable for the four in which HF replaces a borate's OH, and 6 (47%) off on average for the rest.", "smiles": "O + O[Si](O)(O)O[Si](O)(O)O >> O[Si](O)(O)O + O[Si](O)(O)O", "free_energy_at_25_C_kJ_per_mol": {"ωB97M-V": 0.0, "PBE0-D3(BJ)": 0.2, "r²SCAN-D4": -0.7, "LC-ωPBE-D3(BJ)": 1.8, "CCSD(T)": 1.7, "ωB97M-V in C-PCM": 1.0}, "energy_without_thermal_terms_by_ωB97M-V_kJ_per_mol": 18.4}, "other_saddles_or_held_points": {"about": "These are the structures' own B3LYP-D4 energies, with no thermal terms, above the reactants' complex. None is on the paths above.", "list": [{"between": ["the reactants' complex", "intermediate 2"], "is_a_saddle": true, "energy_kJ_per_mol": 100.9, "changing_bonds_ang": ["Si–O 1.94", "O–H 1.50", "O–H 1.04"]}, {"between": ["intermediate 1", "an adduct"], "is_a_saddle": true, "energy_kJ_per_mol": 103.9, "changing_bonds_ang": ["O–H 1.14", "O–H 1.29"]}, {"between": ["intermediate 3", "intermediate 1"], "is_a_saddle": true, "energy_kJ_per_mol": 108.8, "changing_bonds_ang": ["O–H 1.17", "O–H 1.40", "O–H 1.25", "O–H 1.08"]}]}, "starts_in_the_search": 9209, "series": ["Si–OSi(OH)₃, with OH or F on the centre, in which what changes is the number of F groups on the centre", "Si(OH)–OSi(OH)₃, with OH or OSi(OH)₃ on the centre, in which what changes is the number of OSi(OH)₃ groups on the centre", "Si(OH)₃ bound to another Si through O, in which what changes is the group that leaves", "Si(OH)₃ bound to a glass's dopant through O, in which what changes is the group that leaves", "Si–OSi(OH)₃, with OH or CH₃ on the centre, in which what changes is the number of CH₃ groups on the centre", "M(OH)₃–OM(OH)₃, in which what changes is the element M", "M(OH)₃–OSi(OH)₃, in which what changes is the element M", "Si(OH)₃–OSi(OH)₃ with each etchant"], "structures_ang": {"the separate cluster": ["O -1.557 0.473 2.389", "Si -0.546 -0.387 1.442", "O -1.241 -1.705 0.764", "O 0.661 -0.760 2.476", "O -0.027 0.503 0.187", "Si 0.542 0.548 -1.333", "O -0.601 0.223 -2.450", "O 1.672 -0.627 -1.416", "O 1.112 2.045 -1.658", "H -2.380 0.815 2.008", "H -1.608 -2.391 1.341", "H 1.400 -1.299 2.157", "H -1.300 0.872 -2.620", "H 2.145 -0.771 -2.250", "H 1.728 2.463 -1.038"], "the reactants' complex": ["O -0.017 3.624 1.057", "Si -0.214 2.166 0.344", "O 0.429 2.303 -1.155", "O -1.806 1.854 0.271", "O 0.563 1.005 1.165", "Si 1.491 -0.244 1.603", "O 1.022 -1.603 0.811", "O 3.016 0.197 1.173", "O 1.421 -0.531 3.193", "O -1.065 1.640 -3.324", "O -2.574 -0.686 -0.319", "O -1.514 -2.386 1.478", "O 2.708 0.918 -1.534", "O 1.215 -1.333 -1.889", "O -1.230 -0.768 -2.527", "O -0.940 -1.471 4.040", "H -0.422 3.778 1.924", "H 1.304 1.868 -1.335", "H -2.110 0.932 0.074", "H 1.081 -1.595 -0.179", "H 3.750 -0.405 1.371", "H 0.557 -0.861 3.572", "H -0.553 2.015 -2.563", "H -1.218 0.207 -2.880", "H -1.912 2.113 -3.331", "H -3.528 -0.824 -0.427", "H -2.266 -1.355 0.353", "H -0.572 -2.264 1.202", "H -1.707 -3.330 1.365", "H 3.088 0.747 -0.645", "H 3.429 1.265 -2.082", "H 1.640 -2.043 -2.394", "H 1.819 -0.549 -1.938", "H -1.770 -0.774 -1.661", "H -0.268 -1.009 -2.298", "H -1.556 -0.764 4.289", "H -1.293 -1.836 3.195"], "saddle 1": ["O 1.444 1.304 -1.437", "Si 0.482 0.048 -1.813", "O -0.881 0.705 -2.439", "O 1.208 -0.999 -2.859", "O 0.119 -0.887 -0.554", "Si -0.078 -1.167 1.043", "O -0.317 -2.720 1.535", "O 0.538 -0.058 2.085", "O -1.758 -0.742 1.052", "O -1.767 2.922 -1.079", "O 2.480 -3.034 -1.383", "O -2.455 1.741 1.061", "O 2.005 -1.763 0.977", "O -2.973 -0.670 -1.506", "O 3.377 0.580 0.358", "O -0.819 2.240 3.023", "H 2.211 1.115 -0.842", "H -1.710 0.185 -2.230", "H 1.588 -0.666 -3.686", "H 0.478 -3.235 1.736", "H -0.038 0.662 2.413", "H -2.287 -1.146 1.757", "H -2.183 2.228 0.184", "H -1.426 2.207 -1.671", "H -2.528 3.304 -1.543", "H 2.048 -2.412 -2.008", "H 2.011 -3.874 -1.498", "H -2.213 0.750 0.985", "H -1.871 2.077 1.814", "H 2.186 -2.295 0.156", "H 2.558 -0.955 0.868", "H -3.103 -1.549 -1.893", "H -2.620 -0.835 -0.604", "H 4.278 0.454 0.018", "H 3.468 1.213 1.088", "H -0.239 3.017 2.982", "H -1.213 2.254 3.911"], "intermediate 1": ["O 1.231 -0.304 1.572", "Si 1.329 0.780 0.339", "O 1.530 2.326 0.872", "O 2.638 0.432 -0.549", "O -0.065 0.788 -0.473", "Si -1.456 0.062 -0.984", "O -0.469 -1.489 -1.596", "O -2.211 -0.982 0.091", "O -1.872 0.185 -2.586", "O 1.004 -2.762 0.253", "O -2.428 1.419 -0.445", "O 1.362 -1.208 -3.454", "O -0.374 3.849 2.086", "O -2.224 2.101 1.966", "O -1.302 -0.278 2.614", "O 3.037 -2.080 -1.456", "H 0.386 -0.309 2.087", "H 2.404 2.581 1.206", "H 2.827 -0.488 -0.866", "H 0.170 -1.354 -2.364", "H -2.063 -1.930 -0.038", "H -2.382 0.978 -2.806", "H 0.021 -2.027 -0.916", "H 0.700 -3.557 0.716", "H 1.119 -2.063 0.934", "H -0.579 4.622 1.536", "H -1.581 -0.775 3.398", "H 2.091 -1.588 -2.912", "H 1.256 -1.810 -4.207", "H -3.378 1.328 -0.618", "H 0.356 3.375 1.617", "H -1.497 2.831 2.036", "H -2.322 1.853 0.949", "H -1.870 1.263 2.395", "H -1.738 -0.703 1.837", "H 2.441 -2.566 -0.840", "H 3.908 -2.499 -1.393"], "saddle 2": ["O 2.062 -1.965 1.254", "Si 2.083 -0.791 0.120", "O 3.168 0.345 0.524", "O 2.460 -1.422 -1.331", "O 0.576 -0.072 0.032", "Si -1.205 -0.891 -0.330", "O -1.771 0.028 0.941", "O -0.433 -2.319 0.037", "O -1.133 -0.294 -1.859", "O 2.391 2.394 2.155", "O 2.124 2.796 -2.279", "O 0.614 2.444 0.001", "O -2.801 -1.574 -0.584", "O -4.273 -2.524 1.093", "O -3.829 -0.566 2.664", "O 1.278 0.300 -3.062", "H 1.268 -2.527 1.170", "H 2.941 1.042 1.188", "H 2.147 -0.879 -2.097", "H -1.098 0.498 1.453", "H -0.979 -3.114 -0.041", "H -0.265 -0.021 -2.236", "H 2.016 2.169 3.022", "H -3.061 -0.272 2.114", "H 3.050 3.084 2.334", "H 3.079 2.833 -2.103", "H 1.945 3.552 -2.861", "H 1.192 2.629 0.774", "H 1.152 2.683 -0.791", "H -3.586 -2.136 0.293", "H -3.005 -1.855 -1.489", "H -4.174 -1.826 1.843", "H -3.923 -3.367 1.428", "H -3.461 -0.774 3.537", "H 0.571 0.975 -0.006", "H 1.605 1.214 -2.881", "H 1.273 0.201 -4.026"], "the products' complex": ["O 1.981 -1.029 -2.251", "Si 0.739 -1.828 -1.568", "O 1.003 -2.168 0.010", "O 0.572 -3.295 -2.267", "O -0.599 -0.903 -1.785", "Si -0.784 2.653 -1.001", "O -1.556 1.907 0.229", "O -1.674 3.985 -1.322", "O -0.674 1.724 -2.326", "O -0.616 -3.368 1.814", "O -2.715 -0.550 -0.127", "O 2.751 1.186 -0.873", "O -0.235 0.774 2.280", "O 0.763 3.039 -0.576", "O -1.894 -1.220 2.230", "O 2.121 -0.161 1.388", "H 2.275 -0.179 -1.833", "H 1.443 -1.470 0.569", "H 0.157 -3.353 -3.140", "H -1.031 1.556 0.998", "H -1.454 4.527 -2.095", "H -0.592 0.743 -2.200", "H -0.083 -3.684 2.561", "H -1.366 -2.111 2.127", "H 0.031 -3.047 1.136", "H -3.641 -0.627 -0.408", "H -2.507 0.415 -0.080", "H 3.609 1.590 -1.075", "H 2.099 1.926 -0.828", "H 0.679 0.479 2.017", "H -0.136 1.293 3.094", "H -1.394 -0.974 -1.202", "H 0.916 3.635 0.174", "H -2.321 -1.031 1.326", "H -1.219 -0.468 2.352", "H 2.501 0.383 0.652", "H 2.849 -0.352 1.999"], "saddle 3": ["O 1.583 -2.794 -1.052", "Si 0.085 -2.120 -1.126", "O -0.781 -2.756 0.124", "O -0.580 -2.568 -2.548", "O 0.111 -0.524 -0.980", "Si 0.995 0.917 -0.777", "O 1.774 0.726 -2.253", "O 1.811 2.412 -0.357", "O 1.755 0.155 0.630", "O -0.850 0.948 2.899", "O 0.551 -0.752 -4.247", "O 0.495 -1.247 2.143", "O -3.220 -1.512 0.294", "O -0.479 1.758 -0.667", "O 0.842 2.947 2.214", "O -2.354 0.919 0.812", "H 2.178 -2.520 -0.338", "H -1.704 -2.415 0.215", "H -0.256 -2.005 -3.298", "H 2.354 1.454 -2.520", "H 2.778 2.416 -0.404", "H 2.346 0.717 1.159", "H -0.205 1.686 2.699", "H -1.227 1.134 3.773", "H -3.716 -1.556 -0.541", "H 1.241 -1.111 -4.825", "H 1.032 -0.200 -3.583", "H 1.165 -0.563 1.353", "H -0.067 -1.862 1.615", "H -0.108 -0.564 2.546", "H -3.838 -1.826 0.975", "H -0.385 2.711 -0.520", "H -1.637 1.217 0.127", "H 1.582 3.064 2.830", "H 1.259 2.832 1.326", "H -2.676 -0.013 0.595", "H -1.854 0.897 1.704"], "intermediate 2": ["O 1.755 -1.404 -2.488", "Si 0.973 -0.204 -1.677", "O 2.084 0.771 -0.940", "O 0.226 0.729 -2.798", "O -0.023 -0.829 -0.586", "Si -1.054 -2.204 -0.359", "O -0.340 -2.984 -1.679", "O -2.399 -1.152 -0.546", "O -0.401 -2.349 1.221", "O -0.459 1.633 1.940", "O 3.215 -0.344 1.307", "O 0.843 -0.572 2.440", "O -2.093 -3.599 -0.130", "O -2.380 1.245 0.188", "O 0.939 3.016 0.114", "O -1.185 2.750 -1.553", "H 1.226 -2.228 -2.425", "H 2.560 0.383 -0.168", "H -0.322 1.478 -2.469", "H -0.696 -3.867 -1.849", "H -3.268 -1.576 -0.483", "H -0.732 -3.087 1.752", "H 0.101 2.234 1.375", "H 1.485 2.292 -0.284", "H -0.692 2.139 2.735", "H 3.852 0.203 1.797", "H 3.663 -1.194 1.162", "H 1.763 -0.492 2.037", "H 0.356 0.301 2.268", "H -2.376 0.247 -0.134", "H -2.713 -3.547 0.610", "H -2.014 1.835 -0.555", "H -1.711 1.340 0.939", "H 1.537 3.759 0.283", "H 0.326 -1.332 1.920", "H -1.608 3.519 -1.967", "H -0.439 3.089 -0.997"], "saddle 4": ["O 1.889 -1.625 -2.210", "Si 1.025 -0.452 -1.464", "O 2.080 0.591 -0.761", "O 0.181 0.374 -2.580", "O 0.086 -1.081 -0.262", "Si -1.215 -2.456 -0.366", "O -0.814 -2.528 -1.989", "O -2.294 -1.256 0.177", "O -0.367 -3.315 0.790", "O -0.437 2.075 2.022", "O 3.233 -0.175 1.607", "O 0.561 -0.383 2.003", "O -2.433 -3.666 -0.526", "O -2.312 1.257 0.417", "O 0.981 3.033 -0.059", "O -1.203 2.486 -1.566", "H 1.341 -2.382 -2.481", "H 2.583 0.301 0.039", "H -0.371 1.141 -2.295", "H -1.298 -3.208 -2.480", "H -3.207 -1.576 0.250", "H 0.459 -2.922 1.103", "H 0.130 2.577 1.379", "H 1.500 2.238 -0.328", "H -0.587 2.645 2.793", "H 3.760 0.493 2.074", "H 3.766 -0.987 1.629", "H 1.550 -0.322 2.044", "H 0.217 0.545 2.131", "H -2.249 0.227 0.302", "H -2.709 -4.084 0.301", "H -1.980 1.716 -0.428", "H -1.663 1.552 1.137", "H 1.589 3.787 -0.096", "H 0.307 -0.707 0.873", "H -1.654 3.172 -2.082", "H -0.444 2.916 -1.096"], "intermediate 3": ["O 1.870 -1.624 -2.142", "Si 1.034 -0.420 -1.424", "O 2.086 0.607 -0.707", "O 0.187 0.394 -2.539", "O 0.058 -1.041 -0.228", "Si -1.351 -2.502 -0.373", "O -2.628 -3.619 -0.473", "O -2.363 -1.252 0.124", "O -0.460 -3.337 0.749", "O -0.488 2.097 2.077", "O 3.322 -0.166 1.575", "O 0.602 -0.414 2.170", "O -0.825 -2.528 -1.953", "O -2.296 1.281 0.430", "O 0.987 3.049 0.014", "O -1.169 2.519 -1.535", "H 1.304 -2.370 -2.407", "H 2.604 0.308 0.084", "H -0.354 1.174 -2.263", "H -2.371 -4.549 -0.526", "H -3.279 -1.538 0.265", "H 0.420 -2.996 0.962", "H 0.099 2.584 1.443", "H 1.510 2.257 -0.255", "H -0.718 2.716 2.788", "H 3.882 0.502 2.002", "H 3.861 -0.973 1.548", "H 1.580 -0.327 2.143", "H 0.260 0.501 2.296", "H -2.253 0.265 0.297", "H -1.338 -3.106 -2.536", "H -1.957 1.747 -0.409", "H -1.642 1.562 1.163", "H 1.595 3.803 -0.007", "H 0.255 -0.757 0.749", "H -1.612 3.211 -2.051", "H -0.415 2.944 -1.051"], "saddle 5": ["O 1.914 -1.612 -2.070", "Si 1.084 -0.372 -1.396", "O 2.157 0.692 -0.762", "O 0.233 0.383 -2.557", "O 0.095 -0.922 -0.200", "Si -1.439 -2.589 -0.380", "O -0.738 -2.636 -1.873", "O -2.420 -1.278 -0.045", "O -0.550 -3.118 0.904", "O -0.431 2.049 2.037", "O 3.504 -0.030 1.476", "O 0.822 -0.402 2.255", "O -2.573 -3.804 -0.609", "O -2.250 1.252 0.402", "O 0.990 3.088 -0.025", "O -1.165 2.514 -1.565", "H 1.340 -2.378 -2.249", "H 2.708 0.419 0.015", "H -0.323 1.156 -2.302", "H -1.133 -3.273 -2.487", "H -3.370 -1.476 -0.071", "H -0.815 -3.988 1.241", "H 0.135 2.557 1.399", "H 1.540 2.316 -0.303", "H -0.690 2.667 2.738", "H 4.062 0.657 1.876", "H 4.069 -0.818 1.422", "H 1.787 -0.265 2.148", "H 0.440 0.499 2.345", "H -2.225 0.247 0.235", "H -3.145 -4.043 0.135", "H -1.923 1.735 -0.435", "H -1.578 1.509 1.130", "H 1.575 3.860 -0.027", "H 0.359 -0.751 0.761", "H -1.630 3.197 -2.073", "H -0.416 2.955 -1.089"]}, "run_times": ["search by a learned potential (OrbMol-v2) plus a model of solvation (37 atoms): 1,346 s on 32 vCPUs (AMD EPYC).", "convergence of saddles, with the descents to their ends, by B3LYP-D4 in C-PCM water, in PySCF, 8 runs (37 atoms): 618 to 2,271 s each on 16 vCPUs (AMD EPYC, Intel Xeon).", "relaxation of the lowest candidates by B3LYP-D4 in C-PCM water, in PySCF, 6 runs (37 atoms): 174 to 933 s each on 16 vCPUs (AMD EPYC, Intel Xeon).", "vibrations by B3LYP-D4 in C-PCM water, in PySCF, 10 runs (37 atoms): 1,221 to 2,563 s each on 32 vCPUs (AMD EPYC).", "def2-TZVPD single points in PySCF, in four functionals in SMD water, and in ωB97M-V also in C-PCM and a vacuum, 12 runs (37 atoms): 1,334 to 2,194 s each on 8 vCPUs (AMD EPYC, Intel Xeon).", "search by a learned potential (OrbMol-v2) plus a model of solvation, 2 runs (15 to 22 atoms): 152 to 898 s each on 16 vCPUs (AMD EPYC).", "relaxation of the lowest candidates by B3LYP-D4 in C-PCM water, in PySCF (15 atoms): 308 s on 8 vCPUs (Intel Xeon).", "vibrations by B3LYP-D4 in C-PCM water, in PySCF, 2 runs (15 to 22 atoms): 172 to 265 s each on 16 vCPUs (AMD EPYC).", "relaxation of the lowest candidates by B3LYP-D4 in C-PCM water, in PySCF, 3 runs (3 to 22 atoms): 17 to 239 s each on 4 vCPUs (AMD EPYC).", "search by a learned potential (OrbMol-v2) plus a model of solvation, 2 runs (3 to 9 atoms): 10 to 208 s each on 4 vCPUs (AMD EPYC).", "vibrations by B3LYP-D4 in C-PCM water, in PySCF, 2 runs (3 to 9 atoms): 7 to 62 s each on 4 vCPUs (AMD EPYC).", "def2-TZVPD single points in PySCF, in four functionals in SMD water, and in ωB97M-V also in C-PCM and a vacuum, 4 runs (3 to 22 atoms): 18 to 389 s each on 4 vCPUs (AMD EPYC, Intel Xeon)."]}